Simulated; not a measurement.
{"formula": "C14H14CoN8O2", "space_group": "P2_1/c", "property": "Bader charges", "method": {"name": "r²SCAN+rVV10, with Bader's analysis of the density", "program": "our DFT code", "known_error": "In our tests on over 100 crystals, our DFT code's and VASP's mean charges of an element differed by 0.01 e in the median, and by about 0.3 e at most, in perchlorates, where our DFT code's match a calculation with all the electrons."}, "notes": ["Sites are numbered by element in the order of the structure's list, and are given only where an element's atoms differ by 0.05 e or more.", "A Bader charge is not an oxidation state: in a salt it's usually smaller, and in an alloy it also counts how the atoms share the space.", "Our own script averages the atoms' charges, and gives any maximum of the density on a bond between two like atoms of a non-metal or metalloid to those atoms.", "The remaining notes are on the crystal's structure and ground state.", "r²SCAN makes azides too stable beside N₂. So an azide can seem stable though the real one would release energy by giving off N₂.", "Without a U, the gap in r²SCAN+rVV10 of a compound with moments on an open d shell can be several times too narrow.", "r²SCAN+rVV10 can choose the wrong magnetic order, or give one to a crystal that really has none."], "structure": {"cell": {"a": 11.478, "b": 8.32, "c": 7.804, "beta": 94.16}, "sites": [["Co", "2a", 0, 0, 0], ["C", "4e", 0.1237, 0.1761, 0.5202], ["C", "4e", 0.2035, 0.0583, 0.4837], ["C", "4e", 0.2436, 0.1242, 0.9321], ["C", "4e", 0.3069, 0.1028, 0.4143], ["C", "4e", 0.328, 0.2336, 0.8914], ["C", "4e", 0.3732, 0.6921, 0.909], ["C", "4e", 0.3929, 0.52, 0.8626], ["O", "4e", 0.4757, 0.021, 0.2831], ["N", "4e", 0.0552, 0.6008, 0.2771], ["N", "4e", 0.0813, 0.7223, 0.215], ["N", "4e", 0.1107, 0.661, 0.6445], ["N", "4e", 0.1412, 0.1677, 0.9915], ["H", "4e", 0.0423, 0.1434, 0.5729], ["H", "4e", 0.1831, 0.5664, 0.0057], ["H", "4e", 0.2561, -0.0037, 0.915], ["H", "4e", 0.2906, 0.7325, 0.8443], ["H", "4e", 0.3651, 0.7044, 0.047], ["H", "4e", 0.4078, 0.1917, 0.84], ["H", "4e", 0.4442, 0.7333, 0.3692]], "relaxed_in": "r²SCAN+rVV10", "starting_structure": "a measured one from the Crystallography Open Database"}, "values": {"mean_charges_e": {"Co": 1.37, "C": 0.28, "O": -1.19, "N": -0.52, "H": 0.08}, "charges_of_unlike_sites_e": {"C1": 0.56, "C2": -0.01, "C3": 0.53, "C4": -0.03, "C5": -0.01, "C6": -0.08, "C7": 1.03, "N1": -0.26, "N2": -0.23, "N3": -0.27, "N4": -1.32, "H1": 0.09, "H2": 0.08, "H3": 0.09, "H4": 0.05, "H5": 0.06, "H6": 0.13, "H7": 0.09}, "mean_basin_volumes_Å3": {"Co": 9.2, "C": 9.7, "O": 18.4, "N": 12.8, "H": 5.9}}, "ground_state": {"method": "r²SCAN+rVV10", "program": "our DFT code", "energy_above_hull_meV_per_atom": 288, "magnetic_order": "antiferromagnetic"}, "run_times": {"this_property": ["Our DFT code, r²SCAN+rVV10 single point with Bader charges (78 atoms, 60 k-points, spin-polarised): 4.8 min on 16 vCPUs (AMD EPYC)."]}}